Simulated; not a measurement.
{"step": "SiHI* → SiI* + H*", "face": "NiSi₂(111)", "about": "Part of a network of reactions for the thermal atomic layer deposition of NiSi2 on itself. The slab was cut from the crystal at rev-vdW-DF2's lattice (a = 5.437 Å), and is 10.9 Å thick, with its lowest 50% of atoms held and Si outermost. In rev-vdW-DF2 it had the lowest surface energy of 18 endings of 9 low-index faces that aren't polar, each in its smallest cell, at chemical potentials midway between those of the film's equilibria with its two neighbouring solids. In rev-vdW-DF2's tests of this slab with Cl, CO and an adatom, a finer k-mesh than the energies' moved an energy of adsorption by up to 0.02 eV (2.5%), a wider cell (where the site was the same) by 0.009 eV (1.1%), and more held layers by 0.01 eV (1.2%), where the percentages are of those energies' mean size.", "method": "Plane-wave PAW DFT in our DFT code. rev-vdW-DF2 made the structures and vibrations, from starts that learned potentials proposed, and r²SCAN+rVV10, optB88-vdW and RPBE are single points on those structures. optB88-vdW is close kin to rev-vdW-DF2, so their agreement shows little, and RPBE has no dispersion, so it binds large fragments too weakly. A star marks what is adsorbed. Each fragment is alone in its cell on a clean face, where a film that grows is crowded and rough. Energies are electronic, with no zero-point energy unless they say so. The slab is Ni36Si72, with its lowest 54 atoms held, in a cell of 1.15 nm² by 27.5 Å, with a dipole correction. Its k-mesh is 2×2 shifted for structures and 3×3 shifted for energies, which are extrapolated from a Gaussian smearing of 0.2 eV. Each energy had a search for lower electronic states. rev-vdW-DF2's also tested for a magnet, and the other methods have spin only where it found one. Wavenumbers are with the slab held still, so by the reduced mass the stretch of a bond to one of its atoms is too low, by up to about half where that atom is much the lighter. Reactants and products are each at their lowest found, and apart, from runs that aren't among those timed here. Atoms count as bonded within 1.22 times the sum of their covalent radii plus 0.1 Å, and hollows of different stacking aren't told apart.", "search": "The learned potential PET-MAD began 18 scans and 40 guesses with the bonds half made, and refined the lowest, which it also tried at 24 other places. Another learned potential climbed from 32 copies of the lowest tops. DFT tried 3 of the lowest paths, and a lower one may exist. Moves between sites and conformers are taken to be faster than the step. One calculator jumped between all these structures, which is the likely cause of any warning on its trajectory's energy.", "known_errors": ["Against 15 barriers of small molecules on Ru, Rh, Ir and NiAl, derived from measurements (three are those of functionals that match molecular beams, one of them RPBE), the mean absolute error was 0.41 eV (46% of the mean size) in rev-vdW-DF2, 0.50 (55%) in r²SCAN+rVV10, 0.35 (39%) in optB88-vdW and 0.16 (18%) in RPBE. On average rev-vdW-DF2 put the 7 from the gas 0.56 eV (77%) too low, the 5 splittings on the surface 0.29 eV (31%) too low and the 3 recombinations 0.28 eV (22%) too high. In rev-vdW-DF2, 29 differences between them of over 0.2 eV (0.87 on average) were 58% off, and 86% had the right sign. So rev-vdW-DF2 missed our pass mark (0.2 eV and 25%, with differences under 50% off and 85% right in sign). RPBE met it. Trends between faces are barely tested. No measured case had a halogen, a precursor or a large ligand, or was on Mo or a silicide.", "A random 162 steps were searched again on PET-MAD alone, about three times as hard and from another seed. In rev-vdW-DF2 its top was over 0.1 eV lower (about 14% of a typical barrier) in 24, and that much higher in 11. Only 10 of the lower ones were converged saddles that lead to the products, and those were at most 0.5 eV lower.", "As a test of the program alone, VASP made r²SCAN+rVV10 single points on the same structures for 1099 steps of smaller fragments without spin. Its barriers differed from our DFT code's by a mean 0.004 eV (0.6% of their mean size), and by at most 0.03."], "outcome": "The top is a saddle that was converged on DFT's forces, with a negative curvature along its mode. DFT relaxations from its two sides gave the structures before and after it. Those could stop at 0.05 eV/Å, so either may be a shelf and no true minimum.", "top_above_the_reactants_eV": {"rev-vdW-DF2": 0.3, "r²SCAN+rVV10": 0.33, "optB88-vdW": 0.33, "RPBE": 0.23, "range": "0.10 eV, 34% of their mean size (0.03 eV without RPBE)"}, "reaction_energy_eV": {"rev-vdW-DF2": -0.21, "r²SCAN+rVV10": -0.22, "optB88-vdW": -0.23, "RPBE": -0.18, "range": "0.05 eV, 24% of their mean size (0.02 eV without RPBE)", "signs": "agree"}, "rates": {"about": "By transition-state theory, at kT/h over the highest in free energy of the top and the two sides, with no tunnelling, diffusion or count of equivalent paths. Where two fragments meet, a constant is per site, and is to be multiplied by both coverages. The adsorbate's atoms vibrate harmonically on a rigid slab, with imaginary modes and those under 50 cm⁻¹ raised to that, which understates the entropy of what is loosely bound.", "°C": [200, 300, 400], "forward": {"rev-vdW-DF2_zero_point_change_to_the_top_eV": -0.09, "rev-vdW-DF2_prefactor_over_the_top_at_300_°C_per_s": "6.1e+12", "log10_rate_constant_per_s": {"rev-vdW-DF2": [10.4, 10.9, 11.2], "r²SCAN+rVV10": [10.2, 10.7, 11.0], "optB88-vdW": [10.2, 10.7, 11.0], "RPBE": [11.2, 11.5, 11.7], "range": [1.0, 0.8, 0.7], "range_without_RPBE": [0.2, 0.2, 0.2]}}, "backward": {"rev-vdW-DF2_zero_point_change_to_the_top_eV": -0.07, "rev-vdW-DF2_prefactor_over_the_top_at_300_°C_per_s": "4.8e+12", "log10_rate_constant_per_s": {"rev-vdW-DF2": [7.9, 8.8, 9.4], "r²SCAN+rVV10": [7.6, 8.5, 9.2], "optB88-vdW": [7.5, 8.4, 9.1], "RPBE": [9.0, 9.7, 10.2], "range": [1.5, 1.3, 1.1], "range_without_RPBE": [0.4, 0.4, 0.3]}}}, "in_rev-vdW-DF2": {"apart": {"SiHI*": "Si to 1 Ni and 2 Si", "H*": "H to 1 Si", "SiI*": "Si to 1 Ni and 2 Si; I to 1 Si"}, "along_the_path": {"before": {"eV_against_the_top_on_the_structures_mesh": -0.35, "parting_Si1–H2_Å": 1.5, "bonded": "Si to 1 Ni and 2 Si"}, "top": {"eV_against_the_top_on_the_structures_mesh": 0.0, "parting_Si1–H2_Å": 1.9, "bonded": "Si to 1 Ni and 2 Si; H to 1 Si"}, "after": {"eV_against_the_top_on_the_structures_mesh": -0.6, "parting_Si1–H2_Å": 3.65, "bonded": "Si to 1 Ni and 2 Si; H to 1 Si; I to 1 Si"}}, "at_the_top": {"bonds_to_the_slab_Å": {"Si1–Si(s)": [2.39, 2.39], "Si1–Ni(s)": [2.52], "H2–Si(s)": [1.74]}, "own_bonds_Å": {"Si1–H2": 1.9, "Si1–I3": 2.49}, "bader_charge_e": -0.22, "bader_charges_e": {"Si1": 0.59, "H2": -0.38, "I3": -0.44}, "work_function_eV": {"clean": 4.74, "with_it": 4.9}, "d_band_centre_of_the_bonded_atoms_when_clean_eV": -2.67, "largest_move_of_a_slab_atom_Å": 0.21, "wavenumbers_cm-1": "689i 24 27 90 182 268 382 692 1010", "structure_Å": "Si1 0.00 0.00 1.46; H2 -0.01 -1.90 1.40; I3 -0.01 1.38 3.53; Ni(s) 0.00 1.20 -0.76; Si(s) 1.95 0.06 0.07; Si(s) -1.95 0.06 0.07; Si(s) 0.00 -3.07 0.12"}}, "run_times": ["a search for a fragment's poses with the learned potential PET-MAD (111 atoms): 278 s on 16 vCPUs (Intel Xeon).", "a search for a step's saddles with the learned potential PET-MAD (111 atoms): 1,008 s on 16 vCPUs (AMD EPYC).", "rev-vdW-DF2 search for a saddle and its ends in our DFT code, with the learned potential PET-MAD choosing the steps, 2 runs (111 atoms): 386 to 1,523 s each on 16 vCPUs (AMD EPYC, Intel Xeon).", "rev-vdW-DF2 relaxation of a slab in our DFT code (108 atoms): 33 s on 16 vCPUs (AMD EPYC).", "rev-vdW-DF2 single point on a slab in our DFT code, with a search for lower electronic states, 3 runs (108 to 111 atoms): 26 to 526 s each on 16 vCPUs (AMD EPYC, Intel Xeon).", "r²SCAN+rVV10 single point on a slab in our DFT code, with a search for lower electronic states, 2 runs (108 to 111 atoms): 128 to 408 s each on 16 vCPUs (AMD EPYC).", "optB88-vdW single point on a slab in our DFT code, with a search for lower electronic states, 2 runs (108 to 111 atoms): 47 to 54 s each on 16 vCPUs (AMD EPYC).", "RPBE single point on a slab in our DFT code, with a search for lower electronic states, 2 runs (108 to 111 atoms): 45 to 455 s each on 16 vCPUs (AMD EPYC, Intel Xeon).", "searches for saddles and their ends with a learned potential, and not DFT (111 atoms): 8 s on one shared H100.", "rev-vdW-DF2 force constants of an adsorbate by finite differences in our DFT code (111 atoms): 1,111 s on 16 vCPUs (Intel Xeon)."]}